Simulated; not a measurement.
{"material": "Pd(111) on BaO-ended BaZrO₃(001) (cubic perovskite structure)", "family": "metal films on oxides and halides", "design": {"metal": "Pd(111)", "substrate": "BaZrO3(001):BaO"}, "interface": "Pd(111) on BaO-ended BaZrO₃(001) (cubic perovskite structure)", "metal_structure": "fcc", "model": "A clean film on a clean face, at 0 K. It is strained to a common cell with at least six of its atoms to a layer, and never to a smaller one or a multiple of that, even where the two lattices match, so it usually meets the face at many different sites. The work of adhesion is the work to part them, or twice the metal's surface energy if that is less. The contact angle follows from it by the Young–Dupré equation.", "method": "r²SCAN+rVV10 with PAW at 450 eV, in the DFT code. The learned potential PET-MAD searched for the face's reconstruction and the film's placing, and DFT relaxed the lowest that it found, with the ceramic's lower half held and the film's outer layers rigid. There is no dipole correction. Each material's crystal and surface energy, and an insulator's band edges, were calculated once beforehand, and aren't among this design's timed runs.", "check_against_measurements": {"summary": "The work of adhesion was compared with published wetting, mostly read at second hand (Harding 1970, Ogino 1973, Li 1992, Gladkikh 2015, and others). Nearly all is of liquid drops, whose works were divided by 0.78, the median ratio of the liquids' measured tensions to the calculated surface energies. On 46 pairs, changes were 0.73 J/m² off, against 0.84 for predicting none, but changes of substrate alone were no better than predicting none, and Fe, Co and Ni on silica came out about 1 J/m² too low. So the least change is supported only for a change of metal. A single contact angle, fitted to all pairs, does better, at 0.60. Pairs that reacted in the laboratory were left out, though some are allowed here, such as Ti on MgO. The angle was not scored, and the height and the barrier are unchecked. Three pairs that were found later, on Y₂O₃ and BaTiO₃, were missed by 0.4 to 0.6 J/m², and leave those figures nearly as they are. Only 16 of the listed crystals were compared, so the rest are unchecked, as are films of Sb, Bi and compounds.", "properties": {"work of adhesion": {"bar": "missed, with an error in a change of 0.73 J/m² where at most 0.45 was allowed, and 73% of signs right where 80% were needed", "least_change_taken_as_resolved": "0.8 J/m²"}}, "failed": {"a work of adhesion's change between two substrates": "an error in a change of 0.68 J/m², against a bar of 0.45 and 0.60 for predicting no change"}}, "work_of_adhesion_J_per_m2": 1.02, "work_to_part_J_per_m2": 1.02, "work_to_part_before_sides_relax_J_per_m2": 1.25, "work_to_part_by_PET_MAD_J_per_m2": 0.74, "given_back_as_sides_relax_J_per_m2": {"film": 0.18, "ceramic": 0.04}, "contact_angle_degrees": 117, "metal_surface_energy_J_per_m2": 1.89, "ceramic_surface_energy_mean_of_both_faces_J_per_m2": 1.36, "first_layer_above_highest_ceramic_atom_angstrom": 2.5, "first_layer_to_nearest_ceramic_atom": {"Pd–Ba": {"least_angstrom": 2.92, "mean_angstrom": 3.22, "film_atoms": 16, "film_atoms_near_the_least": 8, "near_means_within_angstrom": 0.35}, "Pd–O": {"least_angstrom": 2.19, "mean_angstrom": 3.04, "film_atoms": 16, "film_atoms_near_the_least": 4, "near_means_within_angstrom": 0.35}, "Pd–Zr": {"least_angstrom": 4.28, "mean_angstrom": 4.89, "film_atoms": 16, "film_atoms_near_the_least": 4, "near_means_within_angstrom": 0.35}}, "in_the_top_angstrom_of_a_cell_of_the_bare_face": "1 O and 1 Ba", "area_angstrom2": 105.5, "film_principal_strains": [0.0506, -0.0429], "angle_as_laid_between_film_shortest_in_plane_bond_and_face_shortest_repeat_degrees": 5.7, "k_mesh": [3, 2, 1], "electron_barrier_with_HSE06_edges_eV": 2.6, "ceramic_HSE06_gap_on_its_mesh_eV": 4.71, "barrier_range_over_the_middle_atoms_eV": 0.79, "barrier_definition": "The bulk's HSE06 conduction edge, lined up on the electrostatic potential at the slab's middle atoms, less the slab's r²SCAN+rVV10 Fermi level. The range is the span of those atoms' line-ups. That span is between single sites of a thin, relaxed slab, and isn't the mean's error. In 173 test designs the innermost atoms alone moved the mean by at most about 0.25 eV.", "bulk_HSE06_and_r2SCAN_edges_seconds_on_16_CPUs": 10, "structure_relaxed_by_PET_MAD": {"cell_angstrom": [[4.193, 8.387, 0.0], [-8.387, 8.387, 0.0], [0.0, 0.0, 26.582]], "elements": ["Ba", "Ba", "Ba", "Ba", "Ba", "Ba", "O", "O", "O", "O", "O", "O", "Zr", "Zr", "Zr", "Zr", "Zr", "Zr", "O", "O", "O", "O", "O", "O", "O", "O", "O", "O", "O", "O", "Ba", "Ba", "Ba", "Ba", "Ba", "Ba", "O", "O", "O", "O", "O", "O", "Zr", "Zr", "Zr", "Zr", "Zr", "Zr", "O", "O", "O", "O", "O", "O", "O", "O", "O", "O", "O", "O", "Pd", "Pd", "Pd", "Pd", "Pd", "Pd", "Pd", "Pd", "Pd", "Pd", "Pd", "Pd", "Pd", "Pd", "Pd", "Pd", "Pd", "Pd", "Pd", "Pd", "Pd", "Pd", "Pd", "Pd", "Pd", "Pd", "Pd", "Pd", "Pd", "Pd", "Pd", "Pd", "Pd", "Pd", "Pd", "Pd", "Pd", "Pd", "Pd", "Pd", "Pd", "Pd", "Pd", "Pd", "Pd", "Pd", "Pd", "Pd", "Pd", "Pd", "Pd", "Pd", "Pd", "Pd", "Pd", "Pd", "Pd", "Pd", "Pd", "Pd", "Pd", "Pd", "Pd", "Pd"], "positions_angstrom": [[-4.203, 4.186, 11.53], [-4.133, 8.4, 11.601], [-4.13, 12.556, 11.572], [-0.003, -0.001, 11.62], [-0.08, 4.209, 11.568], [-0.067, 8.38, 11.594], [1.944, 10.53, 11.748], [-2.06, 6.324, 11.656], [-2.072, 10.49, 11.647], [-1.97, 14.611, 11.753], [-6.27, 10.666, 11.751], [2.054, 6.093, 11.749], [-2.12, 2.087, 9.665], [-2.097, 6.296, 9.652], [-2.097, 10.481, 9.647], [-6.273, 6.298, 9.67], [-6.291, 10.507, 9.687], [2.089, 6.262, 9.688], [0.005, 10.467, 9.54], [-4.197, 6.303, 9.568], [-4.208, 10.477, 9.602], [-4.183, 14.688, 9.674], [-0.014, 2.079, 9.67], [0.014, 6.288, 9.575], [-2.1, 4.177, 9.592], [-2.099, 8.388, 9.568], [-2.097, 12.599, 9.575], [-6.302, 8.399, 9.698], [2.098, 4.19, 9.514], [2.109, 8.37, 9.694], [-4.193, 4.193, 7.491], [-4.193, 8.387, 7.491], [-4.193, 12.58, 7.491], [0.0, 0.0, 7.491], [0.0, 4.193, 7.491], [0.0, 8.387, 7.491], [-2.097, 2.097, 7.491], [-2.097, 6.29, 7.491], [-2.097, 10.483, 7.491], [-6.29, 6.29, 7.491], [-6.29, 10.483, 7.491], [2.097, 6.29, 7.491], [-2.096, 2.097, 5.516], [-2.096, 6.29, 5.516], [-2.096, 10.483, 5.516], [-6.29, 6.29, 5.516], [-6.29, 10.483, 5.516], [2.097, 6.29, 5.516], [-0.0, 10.483, 5.502], [-4.194, 6.29, 5.502], [-4.194, 10.483, 5.502], [-4.194, 14.676, 5.502], [-0.0, 2.097, 5.502], [-0.0, 6.29, 5.502], [-2.097, 4.193, 5.5], [-2.097, 8.386, 5.5], [-2.097, 12.58, 5.5], [-6.29, 8.386, 5.5], [2.096, 4.193, 5.5], [2.096, 8.386, 5.5], [-1.625, 14.409, 13.882], [-3.585, 10.171, 14.374], [-1.759, 16.984, 14.439], [-3.91, 12.796, 14.475], [-6.234, 11.165, 13.891], [-4.343, 18.07, 14.427], [-4.139, 15.416, 14.42], [-6.456, 13.95, 13.882], [-4.635, 20.69, 14.466], [-6.731, 16.504, 14.428], [-9.131, 14.918, 14.312], [1.123, 13.296, 14.367], [-6.848, 19.08, 13.868], [-0.971, 9.177, 14.444], [-3.334, 7.525, 14.43], [-1.285, 11.772, 14.334], [-0.037, 14.49, 16.55], [-2.069, 10.354, 16.642], [-4.394, 8.746, 16.643], [-2.31, 12.969, 16.592], [-4.725, 11.356, 16.575], [-2.835, 18.214, 16.618], [-2.577, 15.562, 16.598], [-4.999, 14.005, 16.603], [-7.218, 12.431, 16.499], [-5.184, 16.631, 16.652], [-7.579, 15.02, 16.542], [-5.74, 21.873, 16.643], [-5.515, 19.248, 16.584], [-7.801, 17.671, 16.61], [-1.782, 7.714, 16.638], [0.31, 11.873, 16.53], [-2.596, 6.304, 18.836], [-0.499, 10.498, 18.836], [-2.858, 8.925, 18.836], [-0.761, 13.119, 18.836], [-3.12, 11.546, 18.836], [-5.479, 9.974, 18.836], [-1.023, 15.739, 18.836], [-3.382, 14.167, 18.836], [-5.741, 12.594, 18.836], [-3.644, 16.788, 18.836], [-6.003, 15.215, 18.836], [-8.362, 13.643, 18.836], [-3.906, 19.408, 18.836], [-6.265, 17.836, 18.836], [-8.624, 16.264, 18.836], [-6.527, 20.457, 18.836], [-1.722, 14.342, 21.082], [-3.819, 10.148, 21.082], [-1.984, 16.962, 21.082], [-4.081, 12.769, 21.082], [-6.44, 11.197, 21.082], [-4.605, 18.011, 21.082], [-4.343, 15.39, 21.082], [-6.702, 13.817, 21.082], [-4.867, 20.632, 21.082], [-6.964, 16.438, 21.082], [-9.322, 14.866, 21.082], [0.899, 13.293, 21.082], [-7.226, 19.059, 21.082], [-1.198, 9.1, 21.082], [-3.557, 7.528, 21.082], [-1.46, 11.721, 21.082]]}, "structure_relaxed_by_DFT": {"cell_angstrom": [[4.193, 8.387, 0.0], [-8.387, 8.387, 0.0], [0.0, 0.0, 26.582]], "elements": ["Ba", "Ba", "Ba", "Ba", "Ba", "Ba", "O", "O", "O", "O", "O", "O", "Zr", "Zr", "Zr", "Zr", "Zr", "Zr", "O", "O", "O", "O", "O", "O", "O", "O", "O", "O", "O", "O", "Ba", "Ba", "Ba", "Ba", "Ba", "Ba", "O", "O", "O", "O", "O", "O", "Zr", "Zr", "Zr", "Zr", "Zr", "Zr", "O", "O", "O", "O", "O", "O", "O", "O", "O", "O", "O", "O", "Pd", "Pd", "Pd", "Pd", "Pd", "Pd", "Pd", "Pd", "Pd", "Pd", "Pd", "Pd", "Pd", "Pd", "Pd", "Pd", "Pd", "Pd", "Pd", "Pd", "Pd", "Pd", "Pd", "Pd", "Pd", "Pd", "Pd", "Pd", "Pd", "Pd", "Pd", "Pd", "Pd", "Pd", "Pd", "Pd", "Pd", "Pd", "Pd", "Pd", "Pd", "Pd", "Pd", "Pd", "Pd", "Pd", "Pd", "Pd", "Pd", "Pd", "Pd", "Pd", "Pd", "Pd", "Pd", "Pd", "Pd", "Pd", "Pd", "Pd", "Pd", "Pd", "Pd", "Pd"], "positions_angstrom": [[-4.194, 4.185, 11.51], [-4.149, 8.39, 11.555], [-4.14, 12.556, 11.532], [-0.004, -0.009, 11.576], [-0.048, 4.216, 11.524], [-0.055, 8.378, 11.547], [1.964, 10.518, 11.751], [-2.058, 6.313, 11.651], [-2.107, 10.471, 11.647], [-1.979, 14.606, 11.753], [-6.261, 10.63, 11.754], [2.068, 6.113, 11.752], [-2.116, 2.088, 9.651], [-2.096, 6.293, 9.638], [-2.098, 10.476, 9.636], [-6.273, 6.288, 9.655], [-6.288, 10.498, 9.666], [2.093, 6.266, 9.668], [0.002, 10.466, 9.575], [-4.195, 6.3, 9.586], [-4.209, 10.474, 9.6], [-4.183, 14.685, 9.67], [-0.011, 2.078, 9.674], [0.015, 6.29, 9.595], [-2.099, 4.176, 9.599], [-2.1, 8.384, 9.574], [-2.096, 12.59, 9.588], [-6.302, 8.393, 9.696], [2.094, 4.187, 9.556], [2.108, 8.371, 9.692], [-4.193, 4.193, 7.491], [-4.193, 8.387, 7.491], [-4.193, 12.58, 7.491], [0.0, 0.0, 7.491], [0.0, 4.193, 7.491], [0.0, 8.387, 7.491], [-2.097, 2.097, 7.491], [-2.097, 6.29, 7.491], [-2.097, 10.483, 7.491], [-6.29, 6.29, 7.491], [-6.29, 10.483, 7.491], [2.097, 6.29, 7.491], [-2.096, 2.097, 5.516], [-2.096, 6.29, 5.516], [-2.096, 10.483, 5.516], [-6.29, 6.29, 5.516], [-6.29, 10.483, 5.516], [2.097, 6.29, 5.516], [-0.0, 10.483, 5.502], [-4.194, 6.29, 5.502], [-4.194, 10.483, 5.502], [-4.194, 14.676, 5.502], [-0.0, 2.097, 5.502], [-0.0, 6.29, 5.502], [-2.097, 4.193, 5.5], [-2.097, 8.386, 5.5], [-2.097, 12.58, 5.5], [-6.29, 8.386, 5.5], [2.096, 4.193, 5.5], [2.096, 8.386, 5.5], [-1.564, 14.376, 13.919], [-3.527, 10.16, 14.314], [-1.735, 16.972, 14.379], [-3.833, 12.78, 14.429], [-6.197, 11.156, 13.909], [-4.322, 18.038, 14.397], [-4.102, 15.394, 14.383], [-6.418, 13.884, 13.922], [-4.622, 20.642, 14.409], [-6.712, 16.45, 14.37], [-9.09, 14.874, 14.284], [1.164, 13.294, 14.339], [-6.847, 19.046, 13.898], [-0.955, 9.131, 14.383], [-3.287, 7.512, 14.367], [-1.203, 11.727, 14.326], [-0.032, 14.507, 16.474], [-2.054, 10.354, 16.582], [-4.384, 8.76, 16.564], [-2.289, 12.978, 16.535], [-4.713, 11.361, 16.498], [-2.813, 18.227, 16.553], [-2.564, 15.578, 16.543], [-4.994, 14.01, 16.534], [-7.201, 12.449, 16.409], [-5.183, 16.635, 16.584], [-7.569, 15.039, 16.507], [-5.725, 21.882, 16.578], [-5.508, 19.25, 16.533], [-7.787, 17.689, 16.521], [-1.782, 7.72, 16.576], [0.332, 11.889, 16.497], [-2.621, 6.32, 18.754], [-0.525, 10.513, 18.754], [-2.883, 8.94, 18.754], [-0.787, 13.134, 18.754], [-3.146, 11.561, 18.754], [-5.504, 9.989, 18.754], [-1.049, 15.754, 18.754], [-3.408, 14.182, 18.754], [-5.766, 12.61, 18.754], [-3.67, 16.803, 18.754], [-6.028, 15.23, 18.754], [-8.387, 13.658, 18.754], [-3.932, 19.424, 18.754], [-6.29, 17.851, 18.754], [-8.649, 16.279, 18.754], [-6.552, 20.472, 18.754], [-1.748, 14.357, 21.001], [-3.844, 10.163, 21.001], [-2.01, 16.978, 21.001], [-4.106, 12.784, 21.001], [-6.465, 11.212, 21.001], [-4.631, 18.026, 21.001], [-4.368, 15.405, 21.001], [-6.727, 13.832, 21.001], [-4.893, 20.647, 21.001], [-6.989, 16.453, 21.001], [-9.348, 14.881, 21.001], [0.873, 13.308, 21.001], [-7.251, 19.074, 21.001], [-1.224, 9.115, 21.001], [-3.582, 7.543, 21.001], [-1.486, 11.736, 21.001]]}, "run_times": ["search of a film's placings with PET-MAD (124 atoms): 109 s on 16 vCPUs (AMD EPYC).", "r²SCAN+rVV10 relaxation of a slab, 5 runs (60 to 124 atoms): 56 to 326 s each on 16 vCPUs (AMD EPYC).", "r²SCAN+rVV10 levels of a slab (124 atoms): 175 s on 16 vCPUs (Intel Xeon)."]}